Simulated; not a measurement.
{"formula": "TmRhB4", "space_group": "Pbam", "property": "Bader charges", "method": {"name": "r²SCAN, with Bader's analysis of the density", "program": "our DFT code", "known_error": "In our tests on ten compounds of lanthanides with 4f in the core, our DFT code's charge on the lanthanide was 0.03 to 0.08 e higher than VASP's, and no other element's differed by more."}, "notes": ["A Bader charge is not an oxidation state: in a salt it's usually smaller, and in an alloy it also counts how the atoms share the space.", "Our own script averages the atoms' charges, and gives any maximum of the density on a bond between two like atoms of a non-metal or metalloid to those atoms.", "Electrons between the atoms, as in an electride, count as an atom's unless the density has a maximum there.", "The remaining notes are on the crystal's structure and ground state.", "Tm is calculated as trivalent, with its 4f electrons held in the core, so their moment and levels are left out. Its PAW file is pslibrary's, regenerated with an added f projector that was set by agreement with VASP."], "structure": {"cell": {"a": 5.911, "b": 11.46, "c": 3.521}, "sites": [["Tm", "4g", 0.1315, 0.1488, 0], ["Rh", "4g", 0.1428, 0.4051, 0], ["B", "4h", 0.022, 0.6932, 0.5], ["B", "4h", 0.1128, 0.5473, 0.5], ["B", "4h", 0.1356, 0.9697, 0.5], ["B", "4h", 0.2088, 0.8127, 0.5]], "relaxed_in": "r²SCAN", "starting_structure": "a calculated one from the Materials Project"}, "values": {"mean_charges_e": {"Tm": 1.78, "Rh": -0.15, "B": -0.41}, "mean_basin_volumes_Å3": {"Tm": 12.5, "Rh": 14.0, "B": 8.3}}, "ground_state": {"method": "r²SCAN", "program": "our DFT code", "energy_above_hull_meV_per_atom": 0, "magnetic_order_without_4f_moments": "none"}, "run_times": {"this_property": ["Our DFT code, r²SCAN single point with Bader charges (24 atoms, 360 k-points): 26 s on 16 vCPUs (AMD EPYC)."]}}